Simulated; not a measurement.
{"material": "amorphous As₁₅Se₅₁Te₃₄", "nominal_atomic_percent": {"As": 15.0, "Se": 51.0, "Te": 34.0}, "how_its_cells_were_made": "A learned potential (a NEP) cooled 6 melts of about 100 atoms (starting temperature 1200 K) at 0.7 K/ps, under 0.3 GPa, and another, PET-MAD, annealed them. VASP, in r²SCAN+rVV10 without spin, then relaxed each glass's atoms and volume at 0 K. The melts were cooled under a load, which was chosen to bring six trial glasses near their measured densities. So fast a quench leaves more disorder than a real glass has, and the composition may really crystallise or unmix.", "cell": "Number 2 of 6. One cell's values scatter about the glass's.", "atoms_in_the_cell": {"As": 16, "Se": 52, "Te": 34}, "structure": {"method": "A learned potential's quench, last relaxed in r²SCAN+rVV10 by our DFT code.", "cubic_cell_side_angstrom": 14.937, "positions_angstrom": {"As": [[6.99, 7.73, 9.94], [1.33, 0.98, 14.69], [1.42, 6.35, 7.8], [6.66, 5.67, 3.14], [8.96, 11.09, 9.75], [12.95, 4.94, 14.17], [5.04, 2.25, 8.36], [5.77, 13.03, 13.88], [5.6, 9.34, 13.91], [12.58, 0.72, 0.63], [7.28, 1.97, 2.66], [11.97, 8.34, 11.75], [8.37, 1.78, 9.77], [3.34, 14.16, 11.04], [10.47, 10.77, 6.63], [3.84, 1.7, 2.03]], "Se": [[11.54, 14.77, 7.11], [7.86, 10.17, 4.07], [14.4, 2.26, 0.68], [10.94, 2.56, 0.41], [4.43, 8.24, 0.85], [12.78, 6.19, 5.95], [4.02, 14.61, 13.33], [4.25, 9.97, 2.48], [2.7, 2.88, 0.27], [10.51, 9.52, 8.73], [1.21, 1.63, 12.39], [10.64, 5.8, 6.95], [11.64, 13.07, 2.97], [6.19, 3.82, 6.91], [7.75, 9.61, 11.24], [13.78, 0.54, 6.68], [9.08, 6.49, 9.76], [3.31, 1.23, 5.56], [4.94, 12.49, 10.39], [11.54, 6.93, 13.65], [3.35, 13.16, 3.9], [10.24, 1.01, 11.12], [4.42, 5.41, 2.25], [8.14, 4.11, 1.93], [5.86, 1.75, 0.74], [7.01, 13.61, 2.52], [8.31, 14.74, 8.29], [7.16, 8.72, 7.67], [11.95, 4.45, 1.44], [13.0, 7.25, 9.8], [2.44, 4.92, 9.45], [4.19, 3.5, 3.64], [9.43, 0.65, 13.32], [1.73, 12.35, 11.29], [12.16, 9.55, 5.4], [6.85, 13.02, 11.65], [3.51, 9.56, 8.5], [0.83, 3.81, 5.09], [7.36, 7.5, 1.73], [4.15, 11.27, 13.78], [5.12, 3.45, 10.44], [1.53, 8.5, 9.06], [14.27, 3.93, 11.46], [0.99, 8.96, 2.4], [5.46, 5.95, 7.59], [14.07, 9.48, 12.09], [10.47, 9.68, 1.6], [12.67, 0.23, 3.02], [7.2, 11.02, 8.07], [13.74, 2.51, 8.03], [7.26, 10.6, 0.29], [7.5, 6.05, 13.4]], "Te": [[0.21, 6.34, 14.83], [11.81, 12.44, 8.14], [2.51, 2.48, 7.67], [4.98, 5.62, 13.36], [12.47, 4.81, 9.9], [6.33, 1.39, 11.4], [0.5, 11.81, 6.96], [9.48, 4.76, 4.89], [1.15, 14.46, 3.39], [1.36, 5.79, 11.66], [14.78, 13.57, 10.16], [9.91, 7.28, 2.27], [11.77, 12.74, 12.01], [13.31, 3.69, 5.71], [3.58, 13.68, 6.38], [13.92, 0.24, 12.23], [7.57, 0.91, 6.12], [0.38, 12.81, 1.33], [8.95, 0.16, 1.7], [13.66, 11.37, 2.99], [5.55, 9.18, 4.52], [7.67, 12.62, 4.78], [13.74, 8.57, 1.08], [9.55, 12.95, 13.69], [9.91, 2.05, 5.12], [13.18, 11.1, 13.81], [14.15, 9.36, 7.08], [2.9, 10.62, 6.21], [3.43, 6.53, 6.1], [9.43, 9.72, 14.18], [0.6, 7.24, 4.24], [8.64, 4.72, 11.56], [0.56, 4.91, 2.66], [3.77, 7.63, 11.91]]}}, "density": {"method": "The volume that VASP's r²SCAN+rVV10 gave after the learned potential's quench.", "known_error": "It was about 4% under the measured density in 32 chalcogenide glasses and films.", "g_per_cm3": 4.8}, "thermal_conductivity": {"method": "Calculated by the harmonic theory of Allen and Feldman, in r²SCAN+rVV10 without spin, by our plane-wave PAW DFT code. That relaxed the cell's atoms again at its volume, to 0.003 eV/Å, and found its force constants by perturbation theory, at 300 eV and Γ. They were interpolated to 4×4×4 wavevectors, with the long-ranged forces of the Born charges. A mode's diffusivity sums its couplings to the others by the heat flux, and we gave that sum's delta function a Gaussian's standard deviation of 0.3 meV, which is four spacings of the lower half of the modes. The modes have Bose–Einstein statistics, and the structure is frozen at every temperature. Anharmonicity, the long free paths of sound waves, any electrons' heat and a film's interfaces are left out.", "known_error": "It usually reads low, and it failed its check on changes. For about 35 chalcogenide glasses and films at room temperature, it gave a median of about 0.75 of the measured value, and 0.6 to 1.15 for eight in ten. Most bulk selenides read about 0.7, as did Ge₂Sb₂Te₅, the best-measured film, while one laboratory's films and two Te-rich glasses mostly read high. It followed the changes among bulk Ge–Ga–Se glasses, but among like tellurides it did worse than assuming none. Other temperatures are unchecked, and many such glasses soften or crystallise below 600 K.", "at_300_k_w_per_m_k": 0.128, "along_x_y_and_z_at_300_k_w_per_m_k": [0.132, 0.151, 0.1], "by_temperature_w_per_m_k": {"100 K": 0.12, "150 K": 0.125, "200 K": 0.126, "250 K": 0.127, "300 K": 0.128, "400 K": 0.128, "500 K": 0.128, "600 K": 0.129}}, "dielectric_response": {"method": "Perturbation theory in r²SCAN+rVV10 by our DFT code, on one shifted k-point, with the ions' part from the harmonic modes at Γ. One soft mode can dominate that part in a cell.", "known_error": "These weren't checked against measurements, and defect levels in a quenched cell's gap can inflate them. In 99 chalcogenide cells the electronic constant was a median 6% above that of a method in VASP, and the static one 9%. In this cell, the program warned that the k-points may be too few for this response.", "electronic_dielectric_constant": 10.6, "static_dielectric_constant": 19.6, "mean_born_charges_e": {"As": 1.71, "Se": -0.86, "Te": 0.51}}, "run_times": ["r²SCAN+rVV10 relaxation, perturbation theory with a field and Allen–Feldman sums in our DFT code (102 atoms): 4,070 s on 16 vCPUs (AMD EPYC)."]}